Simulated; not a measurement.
{"material": "amorphous SiO₂/largely crystalline HfO₂ with an oxide layer of 75% Sc and 25% Be", "family": "dipole layers between amorphous silica and largely crystalline hafnia", "design": {"dopant": "Be", "codopant": "Sc", "share": 75}, "added_cations_1e14_per_cm2": {"Be": 1.81, "Sc": 5.44}, "method": "Learned potentials made this structure. NEP89 quenched the two films, and PET-MAD relaxed them, and then, with every mass set to 25 u, melted the middle of the stack at 5000 K, held it at 3200 K for 4.5 ps, cooled it to 1400 K in 9 ps and then to 100 K, and relaxed it. r²SCAN at 500 eV (PAW, Γ point, dipole correction) then relaxed it for up to 12 steps, towards 0.12 eV/Å. Atoms tagged 0 stayed where the potentials put them, and those tagged 2 moved as one body. The undoped stacks' and crystalline oxides' values were calculated beforehand in the DFT code, with the same PAW files. A threshold shift is the vacuum step of a blank, which is the same stack with a layer of HfO₂, less this stack's.", "check_against_measurements": "This method missed its check: for six elements, differences between mean shifts were 0.32 V off, where 0.25 was allowed and predicting no change gives 0.44. That supports a large change's direction, and not its size. The other quantities are unchecked. No measured shift was compared for Be. Measured with Sc alone, in other stacks: −0.05 V for a whole film of its oxide, with fixed charge taken out (Adachi et al., ECS Transactions 11(4), 157, 2007).", "limits": "There is no silicon channel, gate metal or fixed charge, and the layer was put at the interface by hand. The potentials have no explicit long-range electrostatics. PET-MAD's energies favour large dipoles more than r²SCAN's do, so it probably exaggerates differences between layers. The slab's free faces can set its gap. The melt's height is fixed by an assumed volume for each oxide, which the added thickness mostly repeats.", "note": "This is one small glass. Its step scatters from glass to glass by 0.6 to 1.2 V, depending on the layer, so only the mean of many is a prediction. A state's shares are as the DFT code divides it among the atoms, and another division would give other shares.", "zero_of_the_shifts": "The blank only adds HfO₂ to HfO₂, which should shift nothing, yet its vacuum step lies 0.26 ± 0.05 V from that of the stack with no layer, for an unknown cause. So the zero of these shifts is unsure by about that much, and those from the blank were mostly more negative than the measured ones. This layer's mean shift is negative from the blank and positive from the stack with no layer, so the calculation doesn't show which way it moves a threshold.", "threshold_shift_of_all_cells_V": {"mean": -0.103, "standard_error": 0.061, "cells": 128, "mean_from_the_stack_with_no_layer": 0.162}, "r2SCAN": {"vacuum_step_hafnia_less_silica_eV": -1.977, "slab_gap_eV": 4.362, "highest_filled_state_shares": {"Si": 0.03, "O": 0.95, "Hf": 0.01, "Sc": 0.02, "Be": 0.0}, "lowest_empty_state_shares": {"Si": 0.0, "O": 0.39, "Hf": 0.6, "Sc": 0.01, "Be": 0.0}, "threshold_shift_V": 0.182, "largest_force_left_eV_per_angstrom": 0.086, "dopants": {"Be": {"effective_coordination_number": 2.89, "oxygen_bond_angstrom": 1.549, "share_of_its_oxygens_on_Si": 0.5, "share_of_its_oxygens_on_Hf": 0.67}, "Sc": {"effective_coordination_number": 4.53, "oxygen_bond_angstrom": 2.071, "share_of_its_oxygens_on_Si": 0.13, "share_of_its_oxygens_on_Hf": 0.87}}, "Si_O_Si_bridges": 44, "oxygens_on_one_Si": 8, "O_O_bonds": 0}, "structure_from_the_learned_potentials": {"cell_angstrom": [10.5, 10.5, 28.0], "elements": "Si O O Si O O Si O O O O O O O O O O O Si Si O Si O O O O Si Si O O Si O O Si Si O Si O Si Si O O O O Si Si O O O O O O O Si Si O O O Si Si Si O O Si O O O Si O O O Si O O O O Hf O O O O Hf O O O O Hf O O O O O O Hf O Hf O O Hf O O O O Hf Hf Hf Hf Hf O Hf Hf Hf Hf O Hf Hf Hf O Hf O O O O Hf O Hf O O O O O O O O O O Hf O O Hf O Hf O O Sc Be O O O O O O O Be O O Sc Sc O Sc Sc O Sc", "tags": "0010011010001101100100001001101110110010011110000110110111001001011101011112112111121122221212222122122211212111212211221112211122121222112221121111111111111111111", "positions_angstrom": [[9.808, 4.388, 5.861], [6.827, 3.411, 7.655], [1.022, 0.014, 17.199], [0.954, 9.727, 6.309], [6.502, 7.398, 5.313], [4.96, 6.622, 9.698], [2.972, 4.485, 9.014], [2.878, 5.903, 8.217], [8.428, 8.006, 9.591], [0.759, 0.532, 5.323], [5.803, 4.938, 5.865], [9.678, 7.114, 7.317], [4.92, 5.74, 12.376], [4.371, 0.434, 11.167], [9.866, 4.404, 7.476], [3.138, 8.306, 9.237], [10.416, 2.291, 12.615], [4.779, 7.23, 7.15], [6.358, 0.833, 6.297], [8.23, 9.514, 10.258], [8.28, 4.0, 5.467], [10.03, 7.358, 5.754], [0.396, 3.266, 5.369], [7.738, 0.859, 7.196], [6.019, 4.334, 10.244], [0.888, 8.255, 5.628], [6.811, 3.658, 6.059], [0.109, 6.245, 11.146], [1.952, 9.78, 10.846], [4.859, 0.7, 7.013], [10.455, 4.285, 8.967], [3.704, 8.217, 11.955], [6.667, 1.317, 11.986], [3.263, 0.778, 7.447], [5.805, 3.341, 8.944], [3.394, 4.732, 10.58], [3.914, 7.117, 8.493], [10.159, 9.804, 7.331], [5.882, 0.725, 10.686], [6.037, 6.415, 6.508], [4.265, 3.652, 8.474], [9.759, 3.249, 10.038], [5.944, 1.838, 9.519], [1.519, 3.825, 8.894], [4.885, 5.416, 10.784], [0.844, 1.93, 6.174], [7.196, 6.24, 7.667], [6.655, 10.052, 5.316], [10.175, 5.834, 5.187], [2.084, 1.8, 11.243], [0.153, 4.798, 11.952], [2.39, 1.992, 6.737], [1.508, 7.07, 10.996], [2.867, 0.586, 10.56], [7.415, 8.677, 5.71], [8.739, 9.631, 11.779], [10.231, 5.762, 9.628], [3.1, 0.94, 9.018], [9.21, 0.554, 7.842], [8.287, 7.394, 8.085], [1.542, 1.971, 12.766], [6.299, 2.237, 5.452], [8.869, 8.301, 5.066], [2.585, 8.277, 10.81], [10.222, 1.77, 7.373], [8.189, 3.522, 12.12], [6.629, 9.877, 10.226], [7.039, 2.619, 12.802], [7.6, 8.695, 7.352], [8.979, 0.199, 9.4], [2.43, 9.941, 6.977], [9.761, 3.462, 11.665], [7.568, 2.35, 14.364], [6.333, 0.549, 19.085], [6.326, 5.585, 19.264], [6.313, 9.042, 22.923], [3.783, 4.38, 13.811], [9.909, 5.449, 19.284], [2.815, 9.044, 22.925], [2.506, 2.554, 18.326], [2.701, 8.003, 18.734], [9.77, 9.273, 17.026], [9.588, 9.946, 14.982], [4.559, 6.639, 20.921], [9.576, 7.105, 11.987], [4.641, 8.268, 17.135], [4.558, 2.641, 22.497], [9.811, 6.603, 22.882], [1.061, 9.364, 21.112], [2.811, 3.79, 22.934], [6.348, 7.654, 14.324], [6.309, 1.348, 22.868], [8.412, 0.493, 17.04], [2.812, 10.479, 21.391], [1.054, 1.393, 20.912], [6.313, 10.479, 21.395], [4.557, 1.388, 20.911], [1.042, 7.938, 16.761], [9.813, 10.483, 21.398], [9.813, 9.046, 22.93], [9.873, 7.994, 18.66], [4.562, 9.362, 21.106], [8.062, 1.392, 20.916], [4.563, 7.895, 22.501], [1.029, 1.246, 18.8], [6.334, 4.567, 17.53], [1.059, 2.641, 22.502], [3.052, 4.296, 17.462], [6.306, 3.79, 22.924], [9.698, 4.201, 17.562], [8.242, 1.471, 18.805], [9.536, 8.608, 13.3], [8.064, 7.895, 22.502], [7.867, 8.333, 16.926], [6.31, 5.23, 21.401], [2.81, 5.23, 21.407], [4.554, 7.024, 18.815], [10.041, 2.653, 18.832], [1.062, 7.897, 22.507], [9.809, 1.351, 22.872], [2.83, 5.478, 19.252], [2.783, 0.176, 19.283], [9.544, 7.169, 14.8], [9.811, 5.233, 21.408], [8.065, 6.641, 20.92], [1.024, 6.74, 18.702], [4.944, 3.205, 18.071], [2.813, 8.949, 15.07], [8.062, 4.115, 21.115], [8.066, 9.364, 21.109], [1.112, 5.179, 17.242], [2.812, 6.602, 22.878], [9.77, 0.122, 19.25], [2.807, 1.348, 22.863], [1.061, 4.117, 21.12], [6.315, 6.6, 22.872], [2.865, 9.306, 17.095], [6.615, 4.82, 15.517], [4.557, 4.112, 21.11], [8.06, 2.644, 22.502], [9.809, 3.792, 22.934], [4.373, 1.434, 18.749], [7.758, 3.162, 17.86], [1.057, 6.644, 20.924], [4.534, 7.484, 13.547], [6.587, 3.587, 14.714], [6.287, 8.175, 19.066], [1.761, 0.701, 13.697], [4.407, 0.258, 17.174], [2.314, 3.298, 13.263], [3.025, 6.199, 14.287], [8.208, 5.686, 17.279], [3.649, 3.791, 15.643], [1.943, 9.738, 13.995], [10.019, 2.956, 16.051], [5.714, 3.426, 13.39], [6.201, 9.433, 17.542], [8.063, 7.041, 18.866], [0.994, 8.602, 13.446], [9.147, 1.43, 15.294], [7.67, 6.801, 15.459], [4.575, 5.684, 17.315], [1.363, 7.253, 14.906]]}, "structure_after_r2SCAN": {"cell_angstrom": [10.5, 10.5, 28.0], "elements": "Si O O Si O O Si O O O O O O O O O O O Si Si O Si O O O O Si Si O O Si O O Si Si O Si O Si Si O O O O Si Si O O O O O O O Si Si O O O Si Si Si O O Si O O O Si O O O Si O O O O Hf O O O O Hf O O O O Hf O O O O O O Hf O Hf O O Hf O O O O Hf Hf Hf Hf Hf O Hf Hf Hf Hf O Hf Hf Hf O Hf O O O O Hf O Hf O O O O O O O O O O Hf O O Hf O Hf O O Sc Be O O O O O O O Be O O Sc Sc O Sc Sc O Sc", "tags": "0010011010001101100100001001101110110010011110000110110111001001011101011112112111121122221212222122122211212111212211221112211122121222112221121111111111111111111", "positions_angstrom": [[9.808, 4.388, 5.861], [6.827, 3.411, 7.655], [1.351, 0.255, 16.877], [0.954, 9.727, 6.309], [6.502, 7.398, 5.313], [4.996, 6.65, 9.658], [3.001, 4.497, 9.031], [2.878, 5.903, 8.217], [8.403, 8.004, 9.589], [0.759, 0.532, 5.323], [5.803, 4.938, 5.865], [9.678, 7.114, 7.317], [5.071, 5.835, 12.308], [4.368, 0.515, 11.192], [9.866, 4.404, 7.476], [3.166, 8.335, 9.209], [10.452, 2.349, 12.646], [4.779, 7.23, 7.15], [6.358, 0.833, 6.297], [8.197, 9.516, 10.232], [8.28, 4.0, 5.467], [10.03, 7.358, 5.754], [0.396, 3.266, 5.369], [7.738, 0.859, 7.196], [6.077, 4.355, 10.195], [0.888, 8.255, 5.628], [6.811, 3.658, 6.059], [0.228, 6.276, 11.092], [1.99, 9.798, 10.841], [4.859, 0.7, 7.013], [10.512, 4.292, 8.94], [3.833, 8.29, 11.885], [6.727, 1.3, 11.938], [3.263, 0.778, 7.447], [5.809, 3.34, 8.929], [3.476, 4.754, 10.594], [3.914, 7.117, 8.493], [10.159, 9.804, 7.331], [5.881, 0.729, 10.668], [6.037, 6.415, 6.508], [4.265, 3.652, 8.474], [9.833, 3.26, 10.019], [5.938, 1.841, 9.506], [1.566, 3.812, 8.887], [4.979, 5.459, 10.741], [0.844, 1.93, 6.174], [7.196, 6.24, 7.667], [6.655, 10.052, 5.316], [10.175, 5.834, 5.187], [2.064, 1.852, 11.184], [0.18, 4.846, 11.934], [2.39, 1.992, 6.737], [1.671, 7.031, 10.99], [2.874, 0.623, 10.55], [7.415, 8.677, 5.71], [8.718, 9.682, 11.741], [10.35, 5.781, 9.586], [3.121, 0.95, 9.013], [9.21, 0.554, 7.842], [8.287, 7.394, 8.085], [1.612, 2.063, 12.726], [6.299, 2.237, 5.452], [8.869, 8.301, 5.066], [2.666, 8.307, 10.793], [10.222, 1.77, 7.373], [8.233, 3.547, 12.01], [6.589, 9.863, 10.196], [7.097, 2.631, 12.699], [7.6, 8.695, 7.352], [8.96, 0.202, 9.392], [2.43, 9.941, 6.977], [9.81, 3.506, 11.631], [7.655, 2.425, 14.255], [6.644, 0.774, 18.761], [6.625, 5.83, 18.962], [6.63, 9.268, 22.601], [3.889, 4.493, 13.583], [10.243, 5.646, 18.961], [3.132, 9.271, 22.603], [2.823, 2.771, 18.013], [3.008, 8.222, 18.429], [10.059, 9.553, 16.836], [9.836, 10.099, 14.775], [4.877, 6.865, 20.598], [9.727, 7.229, 11.846], [4.948, 8.486, 16.826], [4.875, 2.868, 22.175], [10.128, 6.829, 22.56], [1.379, 9.59, 20.79], [3.129, 4.016, 22.612], [6.554, 7.834, 14.151], [6.626, 1.575, 22.546], [8.71, 0.753, 16.73], [3.129, 10.705, 21.069], [1.371, 1.62, 20.59], [6.631, 10.706, 21.073], [4.875, 1.615, 20.589], [1.301, 8.183, 16.525], [10.13, 10.71, 21.076], [10.13, 9.273, 22.607], [10.164, 8.213, 18.421], [4.88, 9.588, 20.784], [8.379, 1.619, 20.593], [4.88, 8.122, 22.179], [1.36, 1.474, 18.476], [6.617, 4.774, 17.261], [1.376, 2.868, 22.18], [3.343, 4.522, 17.168], [6.624, 4.016, 22.602], [9.979, 4.425, 17.236], [8.552, 1.706, 18.482], [9.729, 8.73, 13.163], [8.382, 8.122, 22.18], [8.173, 8.556, 16.682], [6.627, 5.456, 21.079], [3.128, 5.457, 21.085], [4.857, 7.251, 18.503], [10.369, 2.864, 18.468], [1.38, 8.124, 22.185], [10.127, 1.577, 22.55], [3.126, 5.696, 18.939], [3.1, 0.39, 18.964], [9.79, 7.258, 14.602], [10.129, 5.459, 21.086], [8.382, 6.868, 20.598], [1.313, 6.967, 18.394], [5.244, 3.436, 17.826], [3.136, 9.045, 14.793], [8.38, 4.342, 20.792], [8.383, 9.59, 20.787], [1.414, 5.429, 16.882], [3.129, 6.829, 22.556], [10.087, 0.33, 18.899], [3.125, 1.574, 22.54], [1.378, 4.343, 20.798], [6.632, 6.826, 22.55], [3.171, 9.517, 16.801], [6.885, 4.98, 15.248], [4.874, 4.339, 20.787], [8.377, 2.87, 22.18], [10.126, 4.019, 22.612], [4.686, 1.644, 18.427], [8.062, 3.414, 17.62], [1.375, 6.87, 20.602], [4.674, 7.659, 13.517], [6.698, 3.707, 14.533], [6.569, 8.42, 18.774], [1.884, 0.796, 13.643], [4.704, 0.48, 16.847], [2.354, 3.406, 13.189], [3.182, 6.289, 14.169], [8.482, 5.908, 17.0], [3.987, 3.904, 15.406], [2.152, 9.815, 13.814], [10.235, 3.206, 15.699], [5.796, 3.478, 13.238], [6.502, 9.663, 17.225], [8.34, 7.292, 18.558], [1.193, 8.696, 13.297], [9.454, 1.636, 14.915], [7.901, 6.951, 15.221], [4.871, 5.908, 17.005], [1.521, 7.314, 14.747]]}, "run_times": ["melt and quench of 2 cells with the learned potential PET-MAD, 64 runs (163 atoms): 2,626 to 5,977 s each on 4 vCPUs (AMD EPYC, Intel Xeon).", "r²SCAN relaxation, 128 runs (163 atoms): 97 to 1,027 s each on 16 vCPUs (AMD EPYC, Intel Xeon).", "HSE06 single point, 4 runs (163 atoms): 608 to 987 s each on 16 vCPUs (AMD EPYC, Intel Xeon)."]}